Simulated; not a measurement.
{"formula": "GeSe2", "space_group": "Fdd2", "property": "point defect", "of": {"defect": "O on Se's site", "site": ["Se", "16b", 0.0579, 0.1288, 0.6748]}, "method": {"name": "r²SCAN+rVV10 supercell at one k-point, searched from several starting structures in PBEsol, corrected for its size, and set against HSE06's band edges", "program": "VASP 6.6.1, with our DFT code for the band edges and the permittivity, and pydefect 0.10.1 for the correction", "known_error": "This sort of defect wasn't checked systematically, but donors' levels deeper than 0.1 eV were 0.4 eV from measured ones on average, and anion vacancies' 0.6 eV; formation energies were 0.5 eV off for Schottky and Frenkel pairs, nearly all in halides, and a like calculation of neutral oxygen vacancies was 0.8 eV off."}, "notes": ["Charges from +2 to −2 were calculated, in a supercell of 54 atoms whose images lie 12.4 Å apart. There, at one mean-value k-point, away from Γ, VASP relaxed 17 defect structures with PBEsol, and then, with r²SCAN+rVV10, the best at each charge that the defect held. A relaxation stops, often at its first step in the second functional, once it is predicted to gain under 4 meV more in the first or 8 meV in the second, and that gain is counted. One that runs out of steps may have up to 50 meV left. The size correction (after Kumagai and Oba) uses a static permittivity of 6.5 to 9.6 by axis. Of three sites it is on the one that is lowest at a charge of 0, by 0.05 and 0.12 eV in PBEsol. Its other charges were started only there, and on another site its levels may differ.", "An electron that might trap itself beside it wasn't sought. Only the nearest neighbours are listed, so longer bonds may be left out.", "The remaining notes are on the crystal's structure and ground state.", "The gap in r²SCAN+rVV10 is typically 20 to 30% too narrow, by our tests."], "caution": "Some of these results are doubtful; see the notes after them.", "structure": {"cell": {"a": 12.382, "b": 23.671, "c": 7.163}, "sites": [["Ge", "8a", 0, 0, 0], ["Ge", "16b", 0.1235, 0.1383, -0.0163], ["Se", "16b", 0.0484, 0.0746, 0.2051], ["Se", "16b", 0.0579, 0.1288, 0.6748], ["Se", "16b", 0.0866, 0.2306, 0.0891]], "relaxed_in": "r²SCAN+rVV10", "starting_structure": "a calculated one from the Materials Project"}, "values": {"stable_charges": null, "transition_levels": null, "formation_energy_with_fermi_level_at_valence_band_top_eV": null, "formation_energy_with_fermi_level_in_mid_gap_eV": null}, "ground_state": {"method": "r²SCAN+rVV10", "program": "our DFT code", "energy_above_hull_meV_per_atom": 11, "magnetic_order": "none"}, "notes_on_the_results": {"notes": ["The band edges are HSE06's, by our DFT code, 2.5 eV apart. Aligned by the mean electrostatic potential, HSE06's valence-band top lies 0.34 eV below r²SCAN+rVV10's, and its conduction-band bottom 0.31 eV above r²SCAN+rVV10's, whose gap is 1.83 eV with the supercell's settings. Unless it is said below, a deep level stays put while those edges move, so its depth changes by that edge's shift.", "The defect's levels aren't settled, since at a charge of +2 the whole cell rearranged. Started from the same rearrangement, the perfect supercell gains nothing that matters in PBEsol, so the rearrangement is the defect's own, and reaches too far for this cell.", "The study goes on without counting those runs of the defect, so none of the numbers below is settled. That leaves no calculated state at a charge of +2, though one there may be stable. It may lie far lower, so any formation energy below may be far too high, and any charge beyond those that were calculated is a guess. The states that are counted give no level in the gap.", "At a charge of 0, it has 2 Ge at 1.81 Å, where Se had 2 Ge at 2.36 Å, and lies 0.9 Å off the site.", "Formation energy, not settled: 0.64 eV with the Fermi level in mid-gap (0.64 eV at the valence-band top and 0.64 eV at the conduction-band bottom), under the conditions of growth that favour the defect most, with chemical potentials, counted from the elements at 0 K, of −2.81 eV for O and −0.39 eV for Se, in equilibrium with solid GeO₂ from the Materials Project.", "At a charge of +2 at least one starting structure didn't settle, or rearranged the whole cell, and is left out.", "These further numbers aren't settled. A state at a charge of +2 isn't counted, since the whole cell rearranged. If it is counted, then by r²SCAN+rVV10's own states, at +2, 0 and −2, the uncounted state at a charge of +2 misses being stable by 1.19 eV.", "The remaining notes are on the crystal's structure and ground state.", "The crystal lies 11 meV per atom above another structure of this formula, one from the Materials Project in space group I-42d."]}, "run_times": {"this_property": ["Our DFT code, r²SCAN single point, 2 runs (18 atoms): 23 s (21 k-points) and 60 s (81 k-points) on 4 vCPUs (Intel Xeon 6975P-C).", "Our DFT code, r²SCAN single point with band energies, 5 runs (18 atoms): from 23 s (21 k-points, bands at 10 k-points) to 1.7 min (63 k-points, bands at 4 k-points) on 4 vCPUs, summing to 4.9 min.", "Our DFT code, HSE06 single point with band energies (18 atoms, 21 k-points, bands at 3 k-points): 3.7 min on 16 vCPUs (AMD EPYC).", "Our DFT code, r²SCAN DFPT Γ-point phonons, permittivity and Born charges with their ground state (18 atoms, 32 k-points, further k-points of its own for the field's response): 9.2 min on 4 vCPUs (AMD EPYC).", "pydefect, finite-size charge corrections, 15 runs: 2 s each on 4 vCPUs (AMD EPYC), summing to 30 s.", "Its runs, timed or not, include those on the perfect crystal, and any on an element, but not those behind its hull of competing phases."]}}